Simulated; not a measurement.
{"formula": "Na3Rh2VS6", "space_group": "C2/m", "property": "effective masses", "method": {"name": "r²SCAN without spin–orbit coupling or phonons, as the bare bands' conductivity masses, averaged over each edge's carriers at 300 K", "program": "Our DFT code and BoltzTraP2 26.3.1"}, "notes": ["A carrier's mass is the harmonic mean over directions.", "The distance to the next band is the least at one k-point, among the states within 0.1 eV of the edge.", "A density-of-states mass is that of one band with both spins which would hold as many carriers.", "The moments are held in their order, which a real crystal may have lost at 300 K. Another order, even of nearly the same energy, can halve or double a heavy mass.", "Coordinates of k are in the reciprocal axes of the conventional cell.", "The remaining notes are on the crystal's structure and ground state.", "r²SCAN can choose the wrong magnetic order, or give one to a crystal that really has none."], "caution": "Some of these results are doubtful; see the notes after them.", "values": {"electron_mass_mₑ": 3.3, "electron_masses_by_direction_mₑ": {"normal to the ab plane": 2.2, "along b": 4.0, "along a": 4.5}, "electron_density_of_states_mass_mₑ": 1.9, "effective_density_of_conduction_states_at_300_K_per_cm3": 6.6e+19, "conduction_bottom_at": "Γ", "distance_to_the_next_conduction_band_of_its_spin_eV": 0.82, "distance_to_the_conduction_bottom_of_the_other_spin_eV": 0.75, "hole_mass_mₑ": 2.6, "hole_masses_by_direction_mₑ": {"at 11° from a": 1.6, "along b": 2.7, "at 11° from the normal to the ab plane": 7.7}, "hole_density_of_states_mass_mₑ": 3.0, "effective_density_of_valence_states_at_300_K_per_cm3": 1.3e+20, "valence_top_at": "zone-boundary point k = (0, 1, 0)", "distance_to_the_next_valence_band_of_its_spin_eV": 0.15, "distance_to_the_valence_top_of_the_other_spin_eV": 0.27}, "structure": {"cell": {"a": 6.235, "b": 10.797, "c": 6.688, "beta": 108.1}, "sites": [["Na", "2a", 0, 0, 0], ["Na", "4g", 0, 0.3332, 0], ["Rh", "4h", 0, 0.1667, 0.5], ["V", "2d", 0, 0.5, 0.5], ["S", "4i", 0.2255, 0, 0.6971], ["S", "8j", 0.2356, 0.3299, 0.6967]], "relaxed_in": "r²SCAN", "starting_structure": "a calculated one from the Alexandria database"}, "ground_state": {"method": "r²SCAN", "program": "our DFT code", "energy_above_hull_meV_per_atom": 21, "magnetic_order": "ferromagnetic", "kind_of_order_is_decided_in_this_method": false}, "repeats": [{"of": "a calculation of effective masses", "report": ["Carrier masses, on the structure that our DFT code relaxed, by BoltzTraP2 on VASP's bands in r²SCAN without spin–orbit coupling, whose gap is 0.48 eV. They are averaged over the carriers in all of a band edge's valleys at 300 K, with one relaxation time. Below, k is in the reciprocal axes of the conventional cell.", "Electrons, whose edge lies at Γ: 2.26 mₑ normal to the ab plane, 4.06 along b and 4.58 along a, with a harmonic mean of 3.31. Their density-of-states mass, that of one band with both spins which would hold as many carriers as all their valleys do, is 1.94 mₑ. At the edge's own wavevector, the next band of its spin lies 1.04 eV higher. Among the states within 0.1 eV of the edge, that vertical distance falls to about 0.82 eV. The other spin's edge lies about 0.73 eV higher.", "Holes, whose edge lies at the zone-boundary point k = (0, 1, 0): 1.60 mₑ at 11° from a, 2.77 along b and 7.86 at 11° from the normal to the ab plane, with a harmonic mean of 2.69. Their density-of-states mass, that of one band with both spins which would hold as many carriers as all their valleys do, is 3.10 mₑ. At the edge's own wavevector, the next band of its spin lies 0.26 eV lower. Among the states within 0.1 eV of the edge, that vertical distance falls to about 0.15 eV. The other spin's edge lies about 0.26 eV lower.", "Each run chooses its own uniform k-mesh, which here has 294 points, so part of any difference from another run may be the mesh's."], "run_times": {"this_calculation": ["BoltzTraP2, band interpolation and Boltzmann transport (12 atoms, 6 bands, 607 irreducible k-points): 7 s on 4 vCPUs (Intel Xeon)."]}}], "notes_on_the_results": {"notes": ["HSE06 puts the conduction bottom near k = (0.23, 0.99, −0.37), so the electrons' masses may differ from these.", "The gap of these bands, 0.46 eV, is well under HSE06's, 2.07, but HSE06 can overstate the gaps of such compounds, so either may be the nearer.", "The real crystal may be a metal, without these band edges.", "The remaining notes are on the crystal's structure and ground state.", "The magnetic order is undecided, since the lowest states are too close to rank with confidence.", "The gap depends on the order: in r²SCAN and on the same k-points, another state, with opposed spins and no net moment, has a gap that is 0.11 eV wider.", "Without a U, the gap in r²SCAN of a compound with moments on an open d shell can be several times too narrow."], "on_the_method": {"known_error": "We have no test on magnets or on bands as narrow as its electrons', whose masses depend strongly on the functional, and whose real carriers often hop as small polarons."}}, "run_times": {"this_property": ["Our DFT code, r²SCAN single point with band energies, 5 runs (12 atoms, 192 k-points, spin-polarised): from 9 s (bands at 88 k-points) to 47 s (bands at 265 k-points) on 16 vCPUs, summing to 2.5 min.", "BoltzTraP2, band interpolation and Boltzmann transport (12 atoms, 5 bands, 610 irreducible k-points): 9 s on 4 vCPUs (AMD EPYC).", "Together these used 41 vCPU-minutes."]}}